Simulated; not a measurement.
{"property": "migration barrier, by several methods", "host": "Al2O3", "host_structure": "corundum", "defect": "interstitial K", "charge": 1, "unpaired_electrons": 0, "definition": "The highest point of the lowest path that was found on which the guest can travel without end in at least one direction, counted from the defect's lowest form (a form is a relaxed local minimum), at a fixed charge and spin. As for diffusion in equilibrium, the path needn't pass through that form, though a guest that starts there has to get out of it first. The guest may take a host atom's site while that atom stays beside it (within 3.3 Å for the lowest form, unless the path has a lower one, and about 4.7 Å on the way, or 0.3 Å more in the larger cell). It leaves out the energy to form the defect, and any trapping at others. That path is r²SCAN's, for travel within the (0 0 1) plane. Only this charge was tried. It needn't be the stable one at a given Fermi level.", "in_every_method": "The structures are r²SCAN's, in fixed supercells on the host's r²SCAN lattice, and the other methods' values are at those. A method shares the doubts of those that it builds on. There is no zero-point, thermal or spin–orbit term, and the two functionals have no added dispersion term. The values are for supercells with no spin polarisation, and a state with opposite moments on two parts of the defect can be lower. A charged cell has a uniform background, and no correction, which would nearly cancel in a barrier.", "check_against_measurements": "The only measured barriers of interstitials in oxides were of H, Li and He in TiO₂, SnO₂ and In₂O₃. The methods agreed far better with each other than with those. The search can miss a lower form or path, which no later method would mend, and a measured barrier can include trapping or be along a harder direction.", "methods": [{"method": "r²SCAN", "program": "dft", "how": "Plane-wave PAW DFT, on the host's r²SCAN lattice, with the supercell fixed and all atoms free. Forms were relaxed from many starts and joined by climbing-image elastic bands, in r²SCAN at 420 eV, in 80 sites with one mean-value k-point. The search then went on from its low forms and hops in 270 sites with the Γ point. In all it took 172 relaxations and 153 bands in r²SCAN. r²SCAN's barrier is from single points on the deciding structures, at 520 eV with one mean-value k-point. Those runs were made earlier, and aren't among the times below.", "known_error": "It missed 5 measured barriers in oxides by 0.42 eV on average (at worst 1.16 too low).", "barrier_eV": 2.8}, {"method": "HSE06", "program": "dft", "how": "r²SCAN's value, plus the change from r²SCAN to HSE06 in self-consistent single points, in 80 sites at 520 eV with one mean-value k-point.", "known_error": "It missed 5 measured barriers in oxides by 0.44 eV on average (at worst 1.17 too low).", "barrier_eV": 2.81}, {"method": "RPA+ on r²SCAN's orbitals", "program": "dft", "how": "r²SCAN's value, plus the change from r²SCAN to exact exchange with random-phase correlation and a local short-range correction, evaluated once on r²SCAN's orbitals. That is for the whole cell of 80 sites at 500 eV, without the cores' correlation, at the one k-point (½, ½, 0).", "known_error": "It missed 5 measured barriers in oxides by 0.47 eV on average (at worst 1.16 too low). Another k-point moved its change by up to 0.24 eV in a test with a small gap, and by 0.03 or less in four others.", "barrier_eV": 2.73, "each_run_with_its_scf": ["5.0 minutes on 32 vCPUs, with 14 GiB", "4.6 minutes on 32 vCPUs, with 14 GiB"]}, {"method": "RPA+ on HSE06's orbitals", "program": "dft", "how": "HSE06's value, plus the change from HSE06 to exact exchange with random-phase correlation and a local short-range correction, evaluated once on HSE06's orbitals. That is for the whole cell of 80 sites at 500 eV, without the cores' correlation, at the one k-point (½, ½, 0).", "known_error": "It missed 5 measured barriers in oxides by 0.47 eV on average (at worst 1.16 too low). Other k-points moved its change by up to 0.05 eV in five hops in Si and Ge.", "barrier_eV": 2.74, "each_run_with_its_scf": ["6.5 minutes on 32 vCPUs, with 20 GiB", "6.5 minutes on 32 vCPUs, with 20 GiB"]}, {"method": "CCSD(T) embedded in RPA+", "program": "dft", "how": "The value in RPA+ on HSE06's orbitals, plus the change when coupled cluster with singles, doubles and perturbative triples replaces it for a region around the defect, in the same cell and at the same k-point. It keeps about 8 to 11 virtual natural orbitals for each occupied one, with an MP2 correction for more. The rest of the crystal stays in RPA+.", "known_error": "It missed 5 measured barriers in oxides by 0.46 eV on average (at worst 1.13 too low). A larger region or more virtual orbitals moved it by up to 0.03 eV in five simple closed-shell hops.", "why_null": "It wasn't run, since a region of whole shells, with all the nearest neighbours of the atoms that change, would have over about 48 occupied orbitals, the limit that was set for these machines' memory.", "barrier_eV": null}], "structures": {"about": "r²SCAN's places in the smaller cell, in Å, of the atoms near the change, at the minimum and then at the saddle, where like atoms are paired by nearness. The saddle needn't lie beside the minimum, so the arrows needn't show a single hop, and an atom's periodic image may be nearer to the guest than the place that is shown.", "unit_cell_ang": [[4.759, 0.0, 0.0], [-2.379, 4.121, 0.0], [0.0, 0.0, 12.995]], "supercell_ang": [[4.759, 8.242, 0.0], [-4.759, 8.242, 0.0], [0.0, -5.495, 8.663]], "atoms": ["K 0.00 0.00 0.00 → -0.10 -1.11 -1.13", "O -0.96 -1.86 -0.32 → -1.38 -1.29 0.51", "Al 0.02 2.86 0.78 → -0.09 0.22 0.86", "Al -0.02 -2.72 -1.63 → 0.06 -2.72 -3.30", "Al -2.39 -1.33 -1.14 → -2.58 -1.32 -0.94", "O 0.76 -4.16 -2.47 → 0.79 -4.15 -2.52", "O -0.96 1.90 -0.37 → -0.91 1.42 -0.26", "O 0.76 1.57 1.89 → 0.79 1.38 1.95", "O 0.95 -1.27 -2.41 → 1.09 -1.28 -2.80", "O -1.64 -2.59 -2.55 → -1.59 -2.55 -2.50", "Al 0.01 -2.64 1.04 → -0.03 -2.72 1.02", "O 1.54 2.80 -0.28 → 1.64 2.69 -0.28", "O 0.83 4.15 1.86 → 0.93 4.18 1.89", "O -1.50 2.92 1.88 → -1.61 3.00 1.86", "O 0.76 -1.26 1.97 → 0.68 -1.14 1.93", "O -1.53 0.15 1.97 → -1.49 0.36 2.13", "O -0.70 4.29 -0.26 → -0.74 4.30 -0.30", "O -0.90 -4.06 -4.65 → -0.78 -3.95 -4.55", "O 1.64 -2.77 -4.58 → 1.56 -2.78 -4.60", "O 1.46 -2.62 -0.29 → 1.53 -2.57 -0.18", "O -0.65 -4.08 -0.27 → -0.76 -3.93 -0.17", "O -0.70 -1.16 -4.62 → -0.67 -1.32 -4.58", "Al -2.37 -1.27 2.70 → -2.22 -1.33 2.41", "O 2.10 0.25 -0.33 → 1.67 0.18 -0.26", "O -1.67 -2.82 1.89 → -1.60 -2.98 2.01", "Al 0.06 2.82 3.08 → 0.02 2.86 2.74", "Al 0.03 2.86 -1.54 → 0.01 2.80 -1.12", "O -1.57 -0.01 -2.38 → -1.61 0.01 -2.52", "Al 0.02 -2.66 -5.45 → 0.07 -2.69 -5.73", "Al 0.00 0.07 3.03 → 0.03 0.11 3.34", "O -3.02 0.22 -0.28 → -3.16 0.28 -0.34", "O -3.34 -2.72 -0.30 → -3.35 -2.78 -0.29", "Al 2.45 -1.29 -1.14 → 2.49 -1.35 -1.15", "Al -2.25 -3.98 0.49 → -2.36 -4.10 0.60", "Al 0.05 0.07 -3.31 → 0.09 0.17 -3.46", "Al -2.39 1.43 1.06 → -2.39 1.56 1.02", "Al 0.07 -5.42 -1.14 → 0.00 -5.24 -1.12", "Al 2.39 -4.01 -3.35 → 2.45 -4.10 -3.38", "Al 2.48 1.41 1.04 → 2.39 1.44 1.02", "Al -2.34 -4.05 -3.36 → -2.39 -4.06 -3.27", "Al 0.03 -5.39 -3.78 → 0.07 -5.48 -3.78", "Al 0.02 5.66 1.03 → 0.02 5.54 1.03", "Al -2.44 4.27 0.52 → -2.38 4.26 0.52", "Al -2.33 -1.33 -3.79 → -2.37 -1.27 -3.72", "O -4.00 -1.16 1.86 → -3.95 -1.18 1.79", "Al 2.43 -1.29 -3.78 → 2.48 -1.25 -3.89", "O 0.81 1.54 -2.49 → 0.78 1.54 -2.47", "O -1.44 -5.41 -2.46 → -1.43 -5.38 -2.46", "O 3.14 -2.58 -2.43 → 3.16 -2.59 -2.50", "Al -2.34 1.51 -1.62 → -2.38 1.47 -1.64", "O -1.62 5.46 1.86 → -1.58 5.52 1.93", "O 3.11 2.94 1.87 → 3.11 2.84 1.93", "O -3.10 2.76 -0.27 → -3.09 2.77 -0.31"]}, "run_times": ["r²SCAN single point, in the DFT code, 2 runs (81 atoms): 6 s each on 16 vCPUs (AMD EPYC).", "HSE06 single point, in the DFT code, 2 runs (81 atoms): 18 s each on 16 vCPUs (AMD EPYC).", "RPA+ single point on r²SCAN's orbitals, in the DFT code, 2 runs (81 atoms): 277 to 298 s each on 32 vCPUs (AMD EPYC).", "RPA+ single point on HSE06's orbitals, in the DFT code, 2 runs (81 atoms): 389 to 393 s each on 32 vCPUs (AMD EPYC)."]}